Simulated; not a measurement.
{"formula": "BaMgGa", "space_group": "Pnma", "property": "plasma frequency and Fermi velocity", "method": {"name": "r²SCAN", "program": "The DFT code and BoltzTraP2 26.3.1", "known_error": "In our tests on 28 metals, its plasma frequencies missed the measured ones by 13% in the median and were mostly too high, most of all in the magnets Fe and FeSn, at 1.7 and 2.6 times the measured."}, "notes": ["BoltzTraP2 interpolated the bands from 1824 irreducible k-points. The sums over the Fermi surface are at 300 K, without spin–orbit coupling. The plasma frequency is Drude's, unscreened. All electrons are taken to have one mean free path λ, which isn't calculated. Correlations that make electrons heavier are left out."], "values": {"plasma_frequency_eV": 2.83, "rms_fermi_velocity_1e5_m_per_s": 3.11, "resistivity_times_mean_free_path_1e-16_ohm_m2": 21.3, "lowest_plasma_frequency_eV": 2.48, "highest_plasma_frequency_eV": 3.14, "resistivity_times_mean_free_path_along_best_axis_1e-16_ohm_m2": 16.8, "resistivity_times_mean_free_path_along_worst_axis_1e-16_ohm_m2": 28.6}, "structure": {"cell": {"a": 8.501, "b": 5.064, "c": 8.25}, "sites": [["Ba", "4c", 0.0085, 0.25, 0.1778], ["Mg", "4c", 0.151, 0.25, 0.5776], ["Ga", "4c", 0.3106, 0.25, 0.8961]], "relaxed_in": "r²SCAN", "starting_structure": "a calculated one from the Alexandria database"}, "ground_state": {"method": "r²SCAN", "program": "dft", "energy_above_hull_meV_per_atom": 47, "magnetic_order": "none"}, "notes_on_the_results": {"notes": ["The plasma frequency is 3.14 eV along a, 2.83 along b and 2.48 along c, with a root mean square of 2.83. On their own k-mesh, these sums have 0.94 states per eV and atom at the Fermi level.", "The resistivity times λ is 16.8 × 10⁻¹⁶ Ω m² along a, 21.5 along b and 28.6 along c, with a harmonic mean of 21.3.", "The remaining notes are on the crystal's structure and ground state.", "The crystal lies 47 meV per atom above another structure of this formula, one from OQMD in space group P4/nmm."]}, "run_times": {"this_property": ["r²SCAN single point with band energies, 9 runs (12 atoms, 128 k-points): from 6 s (bands at 52 k-points) to 99 s (bands at 1,824 k-points) on 16 vCPUs, summing to 4.4 min.", "BoltzTraP2, band interpolation and Boltzmann transport, 5 runs (12 atoms, 6 bands): from 4 s (117 irreducible k-points) to 30 s (1,824 irreducible k-points) on 4 vCPUs (AMD EPYC), summing to 50 s.", "Together these used 74 vCPU-minutes."]}}